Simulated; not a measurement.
{"reaction": "In(acac)3 → In(acac)2 + acac", "what": "Loss of acac from tris(acetylacetonato)indium as a radical, in the gas", "ligands": {"acac": "acetylacetonato"}, "about": "Each species is calculated as one uncharged molecule in vacuum, in its lowest form found, whatever its form in a real solid, liquid or vapour. Molecules are chosen to fill series, and some have never been made.", "series": ["Loss of acac from M(acac)3 as a radical, in the gas", "Loss of X from InX3 as a radical, in the gas", "Loss of acac from In(acac)Z2 as a radical, in the gas"], "method": {"program": "The DFT code, in Gaussian basis sets, with all electrons and scalar relativity (X2C).", "structures": "Shapes, conformers and spins were searched with the learned potential OrbMol-v2. The lowest few of each spin were then relaxed in PBE0-D3(BJ), which also gave the harmonic vibrations. That used x2c-TZVPPall on C and H, and the energies' basis on other atoms.", "energies": "Single points on those structures, each with a search for lower electronic states, in x2c-TZVPPall (quadruple zeta from K on) with added diffuse functions, and with no counterpoise correction. Open shells are unrestricted, and so is a singlet where that lowers it. Each species has the spin that is lowest in ωB97M-V, which is the main method. ωB97M(2) is a double hybrid.", "thermal_terms": "An ideal gas at 1 bar, of rigid rotors with PBE0-D3(BJ)'s unscaled harmonic vibrations. The entropy of modes under about 100 cm⁻¹ is damped by Grimme's formula. Only one conformer counts, so entropies and free energies of floppy molecules are rough. All the methods share these terms, and the spin–orbit shift.", "charges_and_bond_orders": "Intrinsic charges and spin populations come from the DFT code's own form of intrinsic atomic orbitals, and bond orders are Wiberg–Mayer indices in similar orbitals.", "spin_orbit_coupling": "Its shift is that of self-consistent two-component PBE0, in a triple-zeta basis with spin–orbit core potentials on heavy atoms. A light degenerate radical has its first-order lowering instead, and a free F, Cl or Br atom has its hydride's shift plus that lowering (an atom's from the DFT code's built-in PBE atom)."}, "check_against_measurements": "This reaction counts as unchecked, as the check had too few cases like it. On 36 measured main-group bond enthalpies (nearly all to H, halogens or alkyls, and none of them to Ga or In), ωB97M-V is off by a mean of 10 kJ/mol (3.1%), and passes the marks that were set beforehand.", "check_of_the_search": "Of 139 random reactions that were searched again, with 2.5 times the effort and other random starts, 0 of 263 species and 2 of 32 saddles came out over 4 kJ/mol lower. The largest fall in a barrier was 41 kJ/mol (13%). The reaction enthalpies moved by a mean of 0.1 kJ/mol (0.04%). That leaves out 1 whose repeat hadn't ended.", "products_less_reactants": {"enthalpy_at_298_K_kJ_per_mol": {"ωB97M-V": 373.8, "PBE0-D3(BJ)": 357.3, "r²SCAN-D4": 362.2, "ωB97M(2)": 378.1}, "agreement": "The 4 values agree on its sign. They span 21 kJ/mol, or 6% of ωB97M-V's.", "its_parts_kJ_per_mol": {"ωB97M-V electronic energy": 385.2, "spin–orbit shift": -0.1, "PBE0-D3(BJ) zero-point energy": -12.4, "heating to 298 K": 1.1}, "PBE0-D3(BJ)_entropy_at_298_K_J_per_mol_K": 230, "ωB97M-V_Gibbs_energy_at_1_bar_kJ_per_mol": {"298 K": 305, "500 K": 257, "700 K": 210}, "D3(BJ)_dispersion's_part_of_PBE0's_value_kJ_per_mol": 18.6}, "the_broken_bond_in_PBE0-D3(BJ)": {"ligand": "acac", "binds": "by 2 of its 2 possible donor atoms", "distances_Å": {"In–O": [2.139, 2.139]}, "sum_of_those_bonds'_orders": 0.8, "ligand's_intrinsic_charge_e": -0.45, "ligand's_Bader_charge_e": -0.7, "electronic_energy_to_part_the_unrelaxed_fragments_kJ_per_mol": 433, "their_relaxation_afterwards_kJ_per_mol": {"the rest": -8, "the ligand": -58}}, "ceilings_on_the_rate": {"method": "A rough ceiling, as no path was searched: the equilibrium constant, times the rate at which the two products would rejoin if every collision of hard spheres 5 Å across did so, and at most kT/h. A barrier to rejoining, a change of spin or the need to line up makes the real rate lower, perhaps by powers of ten. It's the forward rate alone, in the high-pressure limit, so a small molecule at a reactor's pressure can be far slower, and a surface far faster. The rates aren't checked against measurements, and an error of 10 kJ/mol changes one 8-fold at 300 °C. The methods share their entropies, whose error can be tenfold too, and isn't in the spread.", "200 °C": {"log10_of_the_rate_per_s": {"ωB97M-V": -19.5, "PBE0-D3(BJ)": -17.7, "r²SCAN-D4": -18.2, "ωB97M(2)": -19.9}, "spread_across_methods_in_powers_of_ten": 2.3, "in_ωB97M-V": {"set_by": "the products' parting", "ΔH_kJ_per_mol": 372, "log10_of_the_prefactor_of_exp(−ΔH/RT)_per_s": 21.6}}, "300 °C": {"log10_of_the_rate_per_s": {"ωB97M-V": -12.3, "PBE0-D3(BJ)": -10.8, "r²SCAN-D4": -11.2, "ωB97M(2)": -12.7}, "spread_across_methods_in_powers_of_ten": 1.9, "in_ωB97M-V": {"set_by": "the products' parting", "ΔH_kJ_per_mol": 371, "log10_of_the_prefactor_of_exp(−ΔH/RT)_per_s": 21.6}}, "400 °C": {"log10_of_the_rate_per_s": {"ωB97M-V": -7.2, "PBE0-D3(BJ)": -5.9, "r²SCAN-D4": -6.3, "ωB97M(2)": -7.6}, "spread_across_methods_in_powers_of_ten": 1.6, "in_ωB97M-V": {"set_by": "the products' parting", "ΔH_kJ_per_mol": 370, "log10_of_the_prefactor_of_exp(−ΔH/RT)_per_s": 21.5}}}, "species": [{"species": "In(acac)3", "name": "tris(acetylacetonato)indium", "formula": "C15H21InO6", "spin": "singlet", "starts_relaxed": {"by the learned potential": 32, "by DFT, until clearly higher": 2}, "in_PBE0-D3(BJ)": {"bonds_to_the_centre": [{"ligand": "acac", "count": 3, "binds": "by 2 of its 2 possible donor atoms", "distances_Å": {"In–O": [2.139, 2.139]}, "sum_of_those_bonds'_orders": 0.8, "ligand's_intrinsic_charge_e": -0.45}], "angles_degrees": {"O–In–O": [86, 90, 91, 93, 94, 174, 175]}, "centre's_charge_e": {"intrinsic": 1.37, "Bader": 2.09}, "dipole_moment_D": 0.1, "highest_filled_level_eV": -6.55, "orbital_gap_eV": 5.39, "zero_point_energy_kJ_per_mol": 887.1, "entropy_at_298_K_J_per_mol_K": 735, "strongest_harmonic_infrared_bands_[cm⁻¹,km/mol]": [[1445, 291], [1457, 300], [1523, 353], [1578, 1392], [1652, 2008]], "atoms_Å": "In 0.000 0.000 0.000; C 3.076 -3.161 -0.367; C 2.461 -1.795 -0.445; O 1.252 -1.733 -0.081; C 3.245 -0.729 -0.900; C 2.834 0.600 -1.041; C 3.820 1.610 -1.550; O 1.686 1.061 -0.779; H 2.995 -3.528 0.658; H 2.500 -3.842 -0.997; H 4.118 -3.172 -0.677; H 4.266 -0.956 -1.172; H 4.790 1.174 -1.779; H 3.940 2.394 -0.800; H 3.411 2.084 -2.445; C -2.587 3.490 -0.839; C -1.905 2.172 -1.060; O -1.182 1.779 -0.099; C -2.113 1.500 -2.268; C -1.563 0.268 -2.637; C -1.911 -0.306 -3.978; O -0.779 -0.441 -1.941; H -3.195 3.427 0.065; H -1.827 4.254 -0.661; H -3.211 3.786 -1.679; H -2.765 1.977 -2.985; H -0.991 -0.487 -4.536; H -2.567 0.342 -4.555; H -2.393 -1.275 -3.832; C -2.929 -2.204 2.478; C -1.765 -1.315 2.151; O -1.555 -1.147 0.914; C -1.026 -0.761 3.200; C 0.082 0.084 3.076; C 0.748 0.589 4.322; O 0.602 0.483 1.995; H -2.755 -3.188 2.039; H -3.827 -1.798 2.009; H -3.091 -2.307 3.549; H -1.342 -1.007 4.203; H 0.721 1.680 4.319; H 1.800 0.295 4.306; H 0.280 0.216 5.231"}}, {"species": "In(acac)2", "name": "bis(acetylacetonato)indium", "formula": "C10H14InO4", "spin": "doublet", "⟨S²⟩_in_ωB97M-V": 0.752, "starts_relaxed": {"by the learned potential": 32, "by DFT, until clearly higher": 3}, "in_PBE0-D3(BJ)": {"bonds_to_the_centre": [{"ligand": "acac", "count": 2, "binds": "by 2 of its 2 possible donor atoms", "distances_Å": {"In–O": [2.145, 2.212]}, "sum_of_those_bonds'_orders": 0.85, "ligand's_intrinsic_charge_e": -0.46}], "angles_degrees": {"O–In–O": [84, 86, 101, 164]}, "centre's_charge_e": {"intrinsic": 0.92, "Bader": 1.4}, "centre's_intrinsic_spin_population": 0.8, "dipole_moment_D": 2.2, "highest_filled_level_eV": -5.32, "orbital_gap_eV": 2.92, "zero_point_energy_kJ_per_mol": 589.0, "entropy_at_298_K_J_per_mol_K": 591, "strongest_harmonic_infrared_bands_[cm⁻¹,km/mol]": [[1447, 330], [1502, 186], [1574, 835], [1644, 1109], [1667, 260]], "atoms_Å": "In 0.000 0.000 0.000; C 0.433 -0.208 4.473; C 0.666 -0.533 3.026; O -0.044 0.115 2.209; C 1.627 -1.504 2.704; C 1.975 -1.929 1.422; C 3.026 -2.989 1.273; O 1.491 -1.506 0.328; H 1.062 -0.792 5.143; H -0.617 -0.386 4.712; H 0.622 0.855 4.630; H 2.144 -1.970 3.529; H 3.839 -2.599 0.658; H 3.421 -3.326 2.229; H 2.599 -3.838 0.735; C 2.620 3.565 -0.380; C 1.895 2.324 -0.810; O 1.193 1.780 0.097; C 2.045 1.878 -2.123; C 1.440 0.748 -2.693; C 1.729 0.429 -4.131; O 0.657 -0.052 -2.111; H 3.214 4.002 -1.179; H 3.267 3.322 0.465; H 1.891 4.296 -0.024; H 2.688 2.462 -2.765; H 0.788 0.401 -4.684; H 2.164 -0.570 -4.189; H 2.402 1.147 -4.595"}}, {"species": "acac", "name": "the neutral radical of the acetylacetonato ligand", "formula": "C5H7O2", "smiles": "CC(=O)C=C(C)[O]", "spin": "doublet", "⟨S²⟩_in_ωB97M-V": 0.77}], "run_times": ["search over shapes, conformers and spins, with the learned potential OrbMol-v2, 3 runs (14 to 43 atoms): 49 to 448 s each on 4 vCPUs (AMD EPYC).", "PBE0-D3(BJ) relaxations and vibrations, in the DFT code (43 atoms): 635 s on 32 vCPUs (AMD EPYC).", "single points in four functionals, with PBE0's charges and bond orders, in the DFT code (43 atoms): 255 s on 32 vCPUs (AMD EPYC).", "PBE0-D3(BJ) relaxations and vibrations, in the DFT code (29 atoms): 1,134 s on 16 vCPUs (AMD EPYC).", "single points in four functionals, with PBE0's charges and bond orders, in the DFT code (29 atoms): 194 s on 16 vCPUs (AMD EPYC).", "PBE0-D3(BJ) relaxations and vibrations, in the DFT code (14 atoms): 62 s on 4 vCPUs (AMD EPYC).", "single points in four functionals, with PBE0's charges and bond orders, in the DFT code (14 atoms): 60 s on 4 vCPUs (AMD EPYC).", "PBE0 single points without and with spin–orbit coupling, in the DFT code, 2 runs (29 to 43 atoms): 54 to 172 s each on 16 vCPUs (AMD EPYC).", "PBE0 single points without and with spin–orbit coupling, in the DFT code (14 atoms): 97 s on 4 vCPUs (AMD EPYC).", "PBE0-D3(BJ) single points of the two unrelaxed fragments, in the DFT code (29 atoms): 26 s on 16 vCPUs (AMD EPYC)."]}